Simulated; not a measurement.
{"formula": "As", "space_group": "R-3m", "property": "relaxed structure and ground state", "method": {"name": "LDA", "program": "dft", "in_general": "The crystal is relaxed with density functional theory in a plane-wave PAW code, using LDA, the local density approximation, with spin. DFT starts from a learned potential's guess (PET-MAD or PET-OMat) where that lies near the starting structure, and from the starting structure too where the guess goes far. A few collinear magnetic orders are tried wherever a moment survives, and the relaxation keeps the starting symmetry unless such an order lowers it. All this is at 0 K, for perfectly ordered crystals, without zero-point energy, spin–orbit coupling, a Hubbard U or long-range dispersion forces."}, "notes": ["Formation energy: 0.000 eV per atom, from grey As (space group R-3m)."], "structure": {"cell": {"a": 3.759, "c": 10.012}, "sites": [["As", "6c", 0, 0, 0.2303]], "relaxed_in": "LDA", "starting_structure": "a measured one from the Crystallography Open Database", "before_relaxation": {"space_group": "R-3m", "cell": {"a": 3.76, "c": 10.547}, "sites": [["As", "6c", 0, 0, 0.2271]]}}, "values": {"volume_Å3_per_atom": 20.42, "density_g_per_cm3": 6.09, "formation_energy_eV_per_atom": 0.0, "band_gap_eV": 0.0, "magnetic_order": "none"}, "measured": ["Measured at 299 K: a = 3.760 Å and c = 10.547 Å (Schiferl and Barrett, Journal of Applied Crystallography, 1969; COD 9009652). The relaxed volume is 5.1% smaller. In the measured cell, the relaxed fractional coordinates put every atom within 0.04 Å of its measured place."], "notes_on_the_results": {"notes": ["Relaxed As: space group R-3m, 2 atoms in the primitive cell, 20.42 Å³ per atom, 6.09 g/cm³", "Neighbours: As has 6 As (3 at 2.52 and 3 at 2.99 Å).", "The strongest bonds, judged by their lengths, form layers, and the shortest contact between those is As–As at 2.99 Å.", "DFT ends in this structure both from the starting structure and from a learned potential's guess.", "Magnetism: no moments survive from a start with parallel spins.", "Band gap (LDA): none, as the valence and conduction bands overlap, by at least 0.57 eV. The density of states at the Fermi level, averaged over about 0.1 eV, is 0.08 per eV per atom."]}, "run_times": {"this_calculation": ["LDA single point, 2 runs (2 atoms, spin-polarised): 1 s (196 k-points) and 4 s (6×6×6 k-mesh) on 4 vCPUs.", "LDA relaxation, 5 runs (2 atoms): from 10 s (1,024 k-points, 5 steps) to 66 s (2,048 k-points, 15 steps) on 4 vCPUs, summing to 2.0 min.", "LDA single point with band energies, 4 runs (2 atoms, 11×11×11 k-mesh): from 3 s (bands at 526 k-points) to 7 s (bands at 1,851 k-points) on 4 vCPUs, summing to 18 s.", "Together these used 9.4 vCPU-minutes."]}}